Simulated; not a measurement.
{"formula": "In4Se3", "space_group": "Pnnm", "property": "sound speeds, the Debye temperature, and rough estimates of the thermal conductivity", "method": {"name": "Christoffel's equation for sound, starting from the crystal as relaxed in LAK", "program": "VASP 6.6.1", "run_in": "LAK", "by_quantity": ["Debye temperature, longitudinal speed of sound, transverse speed of sound: LAK, from the elastic constants"], "in_general": "The elastic constants, from strained cells in the ground state's own method, give the speeds and the Debye temperature. Cahill's model gives the conductivity of a glass, and Slack's formula a rough one for the crystal, with no scattering calculated and the anharmonicity guessed from Poisson's ratio. In our test on 51 measured crystals, with r²SCAN's elastic constants, Slack's was typically off by a factor of 2.6, either way. The ground state's own program gives the stresses. Our own scripts fit the elastic constants to them, and apply the published formulas."}, "structure": {"cell": {"a": 12.858, "b": 16.637, "c": 4.164}, "sites": [["In", "4g", 0.0337, 0.1948, 0], ["In", "4g", 0.1179, 0.4249, 0], ["In", "4g", 0.146, 0.0468, 0], ["In", "4g", 0.157, 0.7125, 0], ["Se", "4g", 0.346, 0.4458, 0], ["Se", "4g", 0.3462, 0.1073, 0], ["Se", "4g", 0.353, 0.7724, 0]], "relaxed_in": "LAK", "starting_structure": "a calculated one from the Materials Project"}, "values": {"longitudinal_sound_speed_of_a_polycrystal_in_km/s": 2.86, "shear_sound_speed_of_a_polycrystal_in_km/s": 1.69, "Debye_mean_of_the_sound_speeds_in_km/s": 1.85, "highest_sound_speed_in_any_direction_in_km/s": 3.43, "lowest_sound_speed_in_any_direction_in_km/s": 1.43, "acoustic_impedance_of_a_polycrystal_in_MRayl": 14.8, "Debye_temperature_from_the_elastic_constants_in_K": 174, "least_lattice_thermal_conductivity_at_300_K_by_Cahill's_model_in_W/(m_K)": 0.34, "lattice_thermal_conductivity_at_300_K_by_Slack's_formula_in_W/(m_K)": 1.0}, "notes_on_the_results": {"notes": ["Sound, from the elastic constants by VASP's LAK: in a polycrystal 2.86 km/s lengthwise and 1.69 in shear, from a bulk modulus of 22.6 GPa, a shear modulus of 14.8 GPa and a density of 5.19 g/cm³. Its acoustic impedance is 14.8 MRayl.", "The three waves' speeds in km/s are 3.07, 1.80 and 1.56 along a; 2.29, 1.80 and 1.70 along b; 3.43, 1.70 and 1.56 along c. Over all directions they range from 1.43 to 3.43.", "Debye temperature: 174 K, from a mean speed of 1.85 km/s, which is over the single crystal's directions and weights the slowest waves most.", "Cahill's model gives 0.34 W/(m K) at 300 K for the conductivity that its lattice would have as a glass, which is roughly the least that it could have.", "Slack's formula gives 0.98 W/(m K) at 300 K, for 28 atoms in the primitive cell and a Grüneisen parameter of 1.41, which is only guessed from Poisson's ratio, 0.23. No scattering of phonons was calculated."]}, "run_times": {"this_calculation": ["The learned potential PET-OMat, finite-difference Hessian to precondition DFT's relaxation, 7 runs (28 atoms): 12 to 16 s each on 4 vCPUs (AMD EPYC), summing to 1.7 min.", "VASP, LAK relaxation in a fixed cell for the elastic constants, 6 runs (28 atoms, 72 k-points): from 2.9 h (17 steps) to 5.6 h (21 steps) on 32 vCPUs, summing to 25 h.", "VASP, LAK relaxation in a fixed cell for the elastic constants, unconverged (28 atoms, 72 k-points, 26 steps): 6.9 h on 32 vCPUs (AMD EPYC).", "VASP, LAK single point for the elastic constants, 2 runs (28 atoms, 72 k-points): 19 to 24 min each on 16 vCPUs (AMD EPYC).", "Together these used 1029 vCPU-hours."]}}